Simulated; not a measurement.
{"formula": "Ba4U3O10", "space_group": "C2", "property": "electric field gradients and quadrupole couplings", "method": {"name": "r²SCAN+U (U = 1 eV on uranium)", "program": "dft", "known_error": "In our tests on 74 crystals, none a known magnet or with a U, 83 quadrupole couplings lay typically 10% from the measured ones, but small ones can be far off, and in four salts with nearly degenerate d orbitals Fe's Mössbauer splittings were mostly 1.6 to 3 times too large."}, "notes": ["The gradients are for atoms at rest. Vzz is the tensor's principal value of largest size. A coupling is the size of eQVzz/h, for the isotope's tabulated quadrupole moment Q (Stone, IAEA, INDC(NDS)-0833, 2021). A site's number counts its element's sites in the structure's order.", "Spin–orbit coupling is left out, which can move the gradients at and beside U. In our tests it moved some heavy elements' by next to nothing, and Bi's in Bi₂Se₃ by over half.", "The gradients are those of the magnetic state, whose order, uneven filling of the orbitals or slight distortion can give a site a gradient or an asymmetry that the structure's symmetry forbids. Where it makes a site's atoms differ, the largest is given. An NQR line leaves out the hyperfine field of that order, which would split it.", "The remaining notes are on the crystal's structure and ground state.", "The ground state's moments on uranium are the spins alone, without the orbital moments that spin–orbit coupling brings. The real moments on uranium, and their order, may be quite different, or they may vanish.", "In our tests on UO₂, CeO₂ and CeF₃, the gap in r²SCAN+U was about 1 to 3 eV too narrow (against the measured gaps in Chen and Kaltsoyannis, J. Phys. Chem. C 126, 11426, 2022; Lukens et al., Chemical Science, 2023; and Itoh et al., Journal of Luminescence, 2009).", "With spin–orbit coupling a gap in r²SCAN+U is usually too narrow, so it needn't be nearer the real one than the gap without.", "r²SCAN+U can choose the wrong magnetic order, or give one to a crystal that really has none."], "caution": "The crystal's structure or ground state is in some doubt; see the notes after the results.", "structure": {"cell": {"a": 6.324, "b": 6.36, "c": 15.895, "beta": 101.17}, "sites": [["Ba", "4c", 0.0496, 0, 0.1413], ["Ba", "4c", 0.1986, 0.9544, 0.4101], ["U", "2a", 0, 0.4719, 0], ["U", "4c", 0.1438, 0.4682, 0.2867], ["O", "4c", 0.0966, 0.4419, 0.1428], ["O", "4c", 0.0992, 0.2101, 0.7192], ["O", "4c", 0.1067, 0.7165, 0.7131], ["O", "4c", 0.2285, 0.4987, 0.429], ["O", "4c", 0.2383, 0.2093, 0.9951]], "relaxed_in": "r²SCAN+U (U = 1 eV on uranium)", "starting_structure": "a calculated one from the Alexandria database"}, "values": {"sites": {"Ba1": {"Vzz_1e21_V_per_m2": 1.09, "asymmetry": 0.66, "isotope": "137Ba", "quadrupole_coupling_size_MHz": 6.24, "highest_NQR_line_MHz": 3.34}, "Ba2": {"Vzz_1e21_V_per_m2": -12.9, "asymmetry": 0.19, "isotope": "137Ba", "quadrupole_coupling_size_MHz": 73.6, "highest_NQR_line_MHz": 37.0}, "U1": {"Vzz_1e21_V_per_m2": null}, "U2": {"Vzz_1e21_V_per_m2": null}, "O1": {"Vzz_1e21_V_per_m2": -2.15, "asymmetry": 0.21, "Vzz_axis": "towards a neighbouring U", "isotope": "17O", "quadrupole_coupling_size_MHz": 1.33, "highest_NQR_line_MHz": 0.395}, "O2": {"Vzz_1e21_V_per_m2": -2.49, "asymmetry": 0.26, "Vzz_axis": "towards a neighbouring U", "isotope": "17O", "quadrupole_coupling_size_MHz": 1.54, "highest_NQR_line_MHz": 0.457}, "O3": {"Vzz_1e21_V_per_m2": -2.46, "asymmetry": 0.24, "Vzz_axis": "towards a neighbouring U", "isotope": "17O", "quadrupole_coupling_size_MHz": 1.52, "highest_NQR_line_MHz": 0.452}, "O4": {"Vzz_1e21_V_per_m2": -3.58, "asymmetry": 0.08, "Vzz_axis": "towards a neighbouring U", "isotope": "17O", "quadrupole_coupling_size_MHz": 2.21, "highest_NQR_line_MHz": 0.663}, "O5": {"Vzz_1e21_V_per_m2": -2.48, "asymmetry": 0.1, "Vzz_axis": "towards a neighbouring U", "isotope": "17O", "quadrupole_coupling_size_MHz": 1.54, "highest_NQR_line_MHz": 0.46}}}, "ground_state": {"method": "r²SCAN+U", "program": "dft", "energy_above_hull_meV_per_atom": 42, "magnetic_order": "ferromagnetic", "kind_of_order_is_decided_in_this_method": false}, "notes_on_the_results": {"notes": ["In 10²¹ V/m², Vzz comes out as +11.2 (asymmetry 0.12) at U1 and +10.3 (asymmetry 0.18) at U2. That isn't given as a value, since the f shell may be partly filled, and this calculation can't be relied on for which of its orbitals are filled.", "By Löwdin's projections, O2's p orbital along the axis of Vzz holds 1.61 electrons, and the two across it 1.64 each on average; O4's p orbital along the axis of Vzz holds 1.65 electrons, and the two across it 1.64 each on average; O5's p orbital along the axis of Vzz holds 1.61 electrons, and the two across it 1.64 each on average. These counts move charge from anions to cations, so they compare only between sites with like neighbours, and to about 0.03 electron. In our tests an imbalance of under 0.2 electron followed the gradient poorly.", "The remaining notes are on the crystal's structure and ground state.", "The crystal's relaxation began in space group I4/mmm with 17 atoms in the primitive cell, and didn't keep that symmetry.", "The magnetic order is undecided, since the lowest states are too close to rank with confidence.", "The electrons with a U may settle in several states, and this is the lowest that a search found in this cell. An order of f orbitals can distort a crystal far more here than it really does."]}, "run_times": {"this_property": ["r²SCAN+U single point with electric field gradients (17 atoms, 120 k-points, spin-polarised): 66 s on 16 vCPUs (AMD EPYC).", "r²SCAN+U single point (17 atoms, 120 k-points, spin-polarised): 73 s on 16 vCPUs (AMD EPYC).", "Together these used 37 vCPU-minutes."]}}